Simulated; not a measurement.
{"formula": "TlBiP2S7", "space_group": "P2_1/c", "property": "effective masses", "method": {"name": "r²SCAN without spin–orbit coupling or phonons, as the bare bands' conductivity masses, averaged over each edge's carriers at 300 K", "program": "The DFT code and BoltzTraP2 26.3.1", "known_error": "Without spin–orbit coupling, masses in compounds of Tl, Pb, Bi, Po or At can be far off, and in our tests on two lead chalcogenides were about four times the measured ones or more."}, "notes": ["A carrier's mass is the harmonic mean over directions.", "The distance to the next band is the least at one k-point, among the states within 0.1 eV of the edge.", "Spin–orbit coupling on its heavy atoms can change the masses markedly.", "Coordinates of k are in the reciprocal axes of the conventional cell.", "The remaining notes are on the crystal's structure and ground state.", "Without spin–orbit coupling, the gap in r²SCAN of a compound of Pb, Bi or Po can be far wider than the real one, as it is in PbTe and Bi₂Te₃.", "With spin–orbit coupling a gap in r²SCAN is usually too narrow, so it needn't be nearer the real one than the gap without."], "caution": "The crystal's structure or ground state is in some doubt; see the notes after the results.", "values": {"electron_mass_mₑ": 1.8, "electron_masses_by_direction_mₑ": {"at 4° from the normal to the ab plane": 1.0, "along b": 2.0, "at 4° from a": 4.2}, "electron_density_of_states_mass_mₑ": 3.7, "effective_density_of_conduction_states_at_300_K_per_cm3": 1.8e+20, "conduction_bottom_at": "near k = (0.12, 0.08, 0.27)", "distance_to_the_next_conduction_band_eV": 0.0, "hole_mass_mₑ": 1.3, "hole_masses_by_direction_mₑ": {"at 12° from the normal to the ab plane": 0.79, "along b": 1.4, "at 12° from a": 3.2}, "hole_density_of_states_mass_mₑ": 1.4, "effective_density_of_valence_states_at_300_K_per_cm3": 4.2e+19, "valence_top_at": "zone-boundary point k = (0.5, 0, 0)", "distance_to_the_next_valence_band_eV": 0.13}, "structure": {"cell": {"a": 9.602, "b": 12.521, "c": 9.184, "beta": 90.68}, "sites": [["Tl", "4e", 0.1166, 0.1868, 0.1168], ["Bi", "4e", 0.3433, 0.6374, 0.6304], ["P", "4e", 0.2226, 0.6054, 0.9836], ["P", "4e", 0.3208, 0.0356, 0.8011], ["S", "4e", 0.1169, 0.707, 0.1125], ["S", "4e", 0.126, 0.5558, 0.7969], ["S", "4e", 0.1707, 0.5308, 0.4278], ["S", "4e", 0.2464, 0.0475, 0.582], ["S", "4e", 0.3472, 0.1915, 0.848], ["S", "4e", 0.4069, 0.674, 0.9327], ["S", "4e", 0.4983, 0.5517, 0.3128]], "relaxed_in": "r²SCAN", "starting_structure": "a measured one from the Crystallography Open Database"}, "ground_state": {"method": "r²SCAN", "program": "dft", "energy_above_hull_meV_per_atom": 0, "magnetic_order": "none"}, "notes_on_the_results": {"notes": ["The remaining notes are on the crystal's structure and ground state.", "The ground state's band edges weren't searched for again with spin–orbit coupling, so its gap with that may be too wide."]}, "run_times": {"this_property": ["r²SCAN single point with band energies, 7 runs (44 atoms, 8 k-points): from 9 s (bands at 1 k-point) to 2.4 min (bands at 320 k-points) on 16 vCPUs (AMD EPYC), summing to 8.7 min.", "BoltzTraP2, band interpolation and Boltzmann transport (44 atoms, 15 bands, 661 irreducible k-points): 17 s on 4 vCPUs (AMD EPYC).", "Together these used 2.3 vCPU-hours."]}}